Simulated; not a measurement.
{"formula": "Li2MnBr4", "space_group": "Cmmm", "property": "band gap and magnetic moments under pressure", "method": {"name": "r²SCAN+U (U = 1.7 eV on Mn), from cells of slightly less and more volume with the shape and atoms relaxed, at 0 K", "program": "dft", "known_error": "In our tests of r²SCAN on nine mostly stiff crystals without moments, the gap's dE/d ln V was on average 1.0 eV from the measured one and its dE/dP 7 meV per GPa, though a soft crystal's error per GPa can be many times that, and those tests say nothing of a magnet's slopes."}, "notes": ["The remaining notes are on the crystal's structure and ground state.", "In our tests on five chlorides and bromides, the gap in r²SCAN with a U was up to 1.5 eV too narrow.", "r²SCAN+U can choose the wrong magnetic order, or give one to a crystal that really has none."], "structure": {"cell": {"a": 7.798, "b": 11.061, "c": 3.885}, "sites": [["Li", "4e", 0.25, 0.25, 0], ["Mn", "2c", 0.5, 0, 0.5], ["Br", "4g", 0.259, 0, 0], ["Br", "4j", 0, 0.2563, 0.5]], "relaxed_in": "r²SCAN+U (U = 1.7 eV on Mn)", "starting_structure": "a calculated one from the Materials Project"}, "values": {"gap_slope_with_pressure_meV_per_GPa": -68.7, "gap_slope_with_log_volume_eV": 1.51, "least_direct_gap_slope_with_log_volume_eV": 1.51, "log_moment_slope_with_log_volume": 0.01, "hydrostatic_bulk_modulus_GPa": 22.0}, "ground_state": {"method": "r²SCAN+U", "program": "dft", "energy_above_hull_meV_per_atom": 3, "band_gap_eV": 3.86, "magnetic_order": "antiferromagnetic"}, "notes_on_the_results": {"notes": ["With 2% less and more volume (steps of 0.02 in ln V), and the shape and atoms relaxed, in the same magnetic order, the pressure changes by +0.47 and −0.41 GPa, which is a bulk modulus of 22.0 GPa. Each 1% of volume changes a by 0.41%, b by 0.34% and c by 0.25%.", "The r²SCAN+U gap changes by −32 meV when squeezed and by +29 meV when stretched, so dE/d ln V is 1.51 eV and dE/dP is −68.7 meV per GPa.", "The gap stays direct, so the least direct gap has nearly the same slope.", "The integral of the spin density's size, which is 0.71 μB per atom, changes by −0.02% when squeezed and by +0.02% when stretched, so d ln m/d ln V is 0.01."]}, "run_times": {"this_property": ["r²SCAN+U relaxation in a fixed cell, 8 runs (14 atoms, 120 k-points, spin-polarised): from 10 s (1 step) to 17 s (3 steps) on 16 vCPUs (AMD EPYC), summing to 1.8 min.", "r²SCAN+U single point with band energies, 3 runs (14 atoms, 120 k-points, bands at 39 k-points, spin-polarised): 12 to 18 s each on 16 vCPUs (AMD EPYC), summing to 43 s.", "Together these used 40 vCPU-minutes."]}}